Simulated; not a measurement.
{"subject": "β-Ga₂O₃ with Zr on 2.5% of the Ga sites (9.5×10²⁰ cm⁻³)", "series": ["Dopants on 2.5% of the Ga sites of β-Ga₂O₃ (9.5×10²⁰ cm⁻³)", "Zr on Ga in β-Ga₂O₃"], "host": {"name": "β-Ga₂O₃", "space_group": "C2/m", "conventional_vectors_ang": {"a": [12.256, 0.0, 0.005], "b": [0.0, 3.04, 0.0], "c": [-1.389, 0.0, 5.641]}, "about": "Its lattice was relaxed beforehand in our DFT code, with r²SCAN.", "conduction_edge_at": "Γ", "valence_edge_at": "a point 0.70 Å⁻¹ from Γ"}, "cell": {"about": "One neutral dopant in a periodic cell with the undoped lattice, so the dopants form an ordered array, all of them substitutional, with no pairs, clusters or compensating defects. It doesn't show whether so much can be dissolved, or how much of it would be active in a real sample. In particular, one neutral dopant can't form a negative DX centre by taking another's electron.", "formula": "Ga39O60Zr", "nearest_dopants_apart_ang": 10.6, "vectors_ang": [[4.74, 7.599, 5.643], [-4.74, 7.599, -5.643], [-2.777, 0.0, 11.282]]}, "structure": {"method": "r²SCAN in VASP 6.6.1 (our patched build), on a k-mesh of 3×3×3, through Γ, with our own optimiser. PBEsol first relaxed 12 starts with no symmetry in a cell of 60 atoms: the dopant on each of the 2 distinct sites, and on the best one or two, with its neighbours moved out or in, with a bond broken in either of two ways, and shaken. r²SCAN then relaxed the lowest few there, each with the symmetry that it nearly had, and the best once more with no symmetry and a bond stretched. The lowest, and up to three others that might be lower at this concentration, were then relaxed in this cell. A form with less symmetry is taken only if it's lower by about 0.03 eV. In r²SCAN, a dopant whose valence differs from the replaced atom's began with a moment, and unless one is given lost it, or was lower without it. A hybrid's own relaxation, which wasn't run, might trap a carrier that this leaves free.", "site": "Ga 4i, beside 6 O", "point_group": "m", "keeps_the_site's_symmetry": true, "dopant's_move_ang": 0.12, "bonds_ang": ["O 2.016", "O 2.016", "O 2.034", "O 2.125", "O 2.184", "O 2.184"], "the_replaced_atom's_bonds_ang": ["O 1.938", "O 1.945", "O 1.945", "O 2.012", "O 2.073", "O 2.073"], "atoms_near_the_dopant_ang": ["Zr 0.000 0.000 0.000", "O -0.379 1.634 1.119", "O -0.379 -1.633 1.119", "O 2.020 0.000 0.235", "O -1.963 0.000 -0.815", "O 0.163 1.550 -1.530", "O 0.163 -1.550 -1.530", "Ga 0.004 3.120 -0.133", "Ga 0.004 -3.119 -0.133", "O 1.096 0.000 3.014", "Ga -1.744 1.540 -2.245", "Ga -1.744 -1.540 -2.245", "Ga 0.117 1.561 2.910", "Ga 0.118 -1.561 2.910", "Ga -3.312 0.000 0.500", "Ga 2.990 -1.561 0.517", "Ga 2.990 1.561 0.517", "O -2.731 0.000 2.247", "O 2.481 0.000 -2.531", "Ga 1.503 1.531 -2.843", "Ga 1.503 -1.531 -2.843", "O 1.904 -3.028 0.223", "O 1.904 3.028 0.223", "O -1.360 0.000 -3.360", "O -1.882 -3.033 -0.811", "O -1.882 3.033 -0.811"]}, "lattice_strain": {"method": "r²SCAN in VASP 6.6.1 (our patched build): the doped cell's stress, less the undoped cell's and corrected for the plane waves' cutoff and the forces left on its atoms, over the host's stiffness. This is the strain that would free the cell, to first order, averaged over the dopant's orientations. It includes the free carriers' own effect. The bands below are at the undoped lattice, and the gap's further change is the undoped host's under this strain, in r²SCAN.", "known_error": "Against measured lattices, for 17 dopants in Si, Ge, diamond, GaAs, GaSb and two oxides, the median error in the strain over the dopants' density was 0.25 Å³, or 9%, with every sign right, which passed our check. In those oxides, Nb's in SrTiO₃ was 1% too large, and Sn's in In₂O₃ 37% too small. It has no layered host.", "mean_linear_strain_percent": 0.468, "by_axis_percent": {"along a": 0.536, "along b": 0.485, "normal to a and b": 0.383}, "linear_strain_over_the_dopants'_density_ang3": 4.92, "gap's_further_change_eV": -0.112}, "bands": {"method": "Each method is a self-consistent run in VASP 6.6.1 (our patched build) on the structure above, with a Gaussian smearing of 0.08 eV and no spin–orbit coupling. Our own script unfolds its orbitals by projecting them on the host's Bloch states. A doped cell's band edge is where most of the weight of the host's edge state has gone, so the dopant's own states may lie in the gap beyond it. Where the dopant splits degenerate states, an edge or valley is the mean of those that fold onto one k-point of the cell. Changes are from the same cell with no dopant, and an edge's own shift is against the mean potential at the cores of the host's atoms beyond the dopant's neighbours. A share on an atom is that of the weight within all the atoms' spheres. Carriers count as free where over half of their orbital (or 35%, if that gives a whole number of them) lies on the host's few states nearest the edge, or nearly all on its nearest dozen, and the edge itself holds some. Two filled orbitals that share one such state evenly count as one. The plane waves reach 430 eV, with the PAW files Ga_d_GW, O_GW and Zr_sv. The undoped host's Fermi surface for that many carriers comes from fine k-meshes of its primitive cell, in the same method, at 0 K, and gives the rigid bands' values. The unfolded band's shift and slope at one pair of k-points then give the values with the dopant, and those with the same carriers in a uniform background in its place. Those points lie away from the array's Bragg planes, on HSE06's surface for the nearest of 0.5, 1, 2 or 3 carriers in the cell. An ordered array also slows an orbital just by mixing in the host's states that it folds nearby, as a random alloy wouldn't. So the slope is divided by that which the same mixture of up to 14 of the nearest would have in the rigid bands. The Fermi level and the edges keep the array's repulsion between those states, except among nearly level ones, whose mean is taken. The optical mass is ne²/ε₀ωp², with ωp unscreened, so a measured plasma edge lies lower by about √ε∞. It has no enhancement by phonons. None of these functionals has the carriers' dynamical screening, which narrows a real doped crystal's gap, and only the hybrid has part of their exchange. The absorption edge is the lowest vertical transition that the carriers don't block, whether or not it's allowed, with no excitons or band tails. The band that holds no carriers is taken to shift as its edge does. The array folds host states near the conduction edge onto each other, and the dopant's self-consistent potential mixes them. The scattering potential is the root-mean-square matrix element between those that first become nearly level, about 1.19 eV from the edge and 0.67 Å⁻¹ apart, times the cell's volume. Where a second band is nearly level at the same wavevector, the mean includes the element with it too, which may be zero by symmetry. In the Born approximation the rate of scattering between them goes as its square. It isn't a mobility, and says nothing of scattering between other states. It's left out where the dopant mixes them strongly with further levels. Levels are from the doped cell's valence edge, and their ranges are over the k-points that were run. The dopant's own are the states with over a quarter of their weight on it, within the energies that were looked at.", "known_error": "The masses missed our check against measured plasma energies: for 10 pairs of host and dopant, HSE06's median error was 32%, and the meta-GGAs' 19 to 34%. In HSE06, Mo in In₂O₃ got no mass, and counts as a miss. P in Ge was within 1%, Sn in In₂O₃ about 10% too light, C in GaAs 45% too heavy, and Nb in SrTiO₃ 65% too light. Two labs' masses for Al in ZnO themselves differ by a factor of 1.8. The rise of the absorption edge, or of the Fermi level over the valence edge, missed our check: for 10 donors in oxides and GaN, HSE06's was always above the measured one, by a median of 0.24 eV, or 82%, and the meta-GGAs' by 0.23 to 0.29 eV. It had the right order in 39 of the 41 pairs of one lab's samples that differ by over 0.05 eV. The gap's narrowing by carriers missed our check: for Si in β-Ga₂O₃ and Zn in GaAs, HSE06 gave only about 12% of that inferred from measurements, and the meta-GGAs about 5%. In our tests on F in ZnO and Al in Si, a cutoff of 620 eV with finer grids moved the meta-GGAs' change of gap, Fermi level and mass by at most 1%. For Al in 54 atoms of Si, a finer k-mesh moved HSE06's by 3%, 1% and under 1%. The array's shape matters. For 147 dopants in two shapes of cell, scaled to one concentration, r²SCAN's change of gap differed by a median of 0.012 eV (28% of it), and for one in ten by over 0.04 eV, or more than its own size. Between two shapes of cell, for 120 donors and acceptors in r²SCAN, the dopant's effect on the Fermi level differed by a median of 0.006 eV (2% of its depth), and for one in ten by over 0.04 eV (9%). Its effect on the mass differed by under 4% of the mass for nine in ten.", "HSE06, a screened hybrid": {"k_mesh": "2×2×2, shifted off Γ", "spin": "It was run without spin.", "outcome": "Each dopant gives 1 free electron to the host's conduction band, or 9.5×10²⁰ cm⁻³.", "undoped_gap_eV": 4.151, "gap_change_eV": -0.019, "conduction_edge": {"shift_eV": -0.058, "weight_kept_percent": 97, "on_the_dopant_percent": 0.5}, "valence_edge": {"shift_eV": -0.039, "weight_kept_percent": 96, "on_the_dopant_percent": 0.0}, "free_electrons": {"with_the_dopant": {"fermi_level_above_the_conduction_edge_eV": 1.041, "fermi_level_above_the_valence_edge_eV": 5.173, "absorption_edge's_rise_eV": 1.031, "optical_mass_in_electron_masses": 0.413, "unscreened_plasma_energy_eV": 1.78}, "undoped_in_a_uniform_background": {"gap_change_eV": -0.108, "fermi_level_above_the_conduction_edge_eV": 1.071, "absorption_edge's_rise_eV": 0.973, "optical_mass_in_electron_masses": 0.403, "unscreened_plasma_energy_eV": 1.8}, "undoped_with_rigid_bands": {"fermi_level_above_the_conduction_edge_eV": 1.044, "absorption_edge's_rise_eV": 1.053, "optical_mass_in_electron_masses": 0.412, "optical_mass_by_axis": {"along a": 0.423, "along b": 0.41, "normal to a and b": 0.404}, "unscreened_plasma_energy_eV": 1.78, "states_at_the_fermi_level_per_eV_cm3": 1.7e+21}}, "band_at_the_fermi_surface": {"slope_over_the_undoped_band's": 1.0, "with_only_the_seven_nearest_put_down_to_the_array": 0.99, "with_the_array's_own_slowing": 0.99, "weight_kept_percent": 97, "on_the_dopant_percent": 1.2, "mostly_in_its_shell": "d", "on_the_replaced_atom_when_undoped_percent": 1.3}, "scattering_potential_for_electrons_eV_ang3": 17.0, "dopant's_own_levels": [{"shell": "d", "lies": "in the conduction band", "mean_eV": 6.43, "range_eV": [6.13, 6.8], "filled_percent": 0, "on_the_dopant_percent": 58}], "energies_looked_at_eV": [-1.2, 7.6]}, "r²SCAN, a meta-GGA": {"k_mesh": "3×3×3, through Γ", "spin": "It was run without spin.", "outcome": "Each dopant gives 1 free electron to the host's conduction band, or 9.5×10²⁰ cm⁻³.", "undoped_gap_eV": 2.964, "gap_change_eV": 0.08, "conduction_edge": {"shift_eV": 0.04, "weight_kept_percent": 97, "on_the_dopant_percent": 0.5}, "valence_edge": {"shift_eV": -0.04, "weight_kept_percent": 96, "on_the_dopant_percent": 0.0}, "free_electrons": {"with_the_dopant": {"fermi_level_above_the_conduction_edge_eV": 1.013, "fermi_level_above_the_valence_edge_eV": 4.057, "absorption_edge's_rise_eV": 1.095, "optical_mass_in_electron_masses": 0.436, "unscreened_plasma_energy_eV": 1.73}, "undoped_in_a_uniform_background": {"gap_change_eV": -0.012, "fermi_level_above_the_conduction_edge_eV": 1.046, "absorption_edge's_rise_eV": 1.036, "optical_mass_in_electron_masses": 0.425, "unscreened_plasma_energy_eV": 1.76}, "undoped_with_rigid_bands": {"fermi_level_above_the_conduction_edge_eV": 1.043, "absorption_edge's_rise_eV": 1.045, "optical_mass_in_electron_masses": 0.425, "optical_mass_by_axis": {"along a": 0.436, "along b": 0.424, "normal to a and b": 0.416}, "unscreened_plasma_energy_eV": 1.76, "states_at_the_fermi_level_per_eV_cm3": 1.7e+21}, "rigid_bands'_change_with_spin_orbit_coupling": {"fermi_level's_depth_eV": 0.0, "optical_mass_percent": 0}}, "band_at_the_fermi_surface": {"slope_over_the_undoped_band's": 0.97, "with_only_the_seven_nearest_put_down_to_the_array": 0.97, "with_the_array's_own_slowing": 0.96, "weight_kept_percent": 96, "on_the_dopant_percent": 1.4, "mostly_in_its_shell": "d", "on_the_replaced_atom_when_undoped_percent": 1.3}, "scattering_potential_for_electrons_eV_ang3": 18.0, "dopant's_own_levels": [{"shell": "d", "lies": "in the conduction band", "mean_eV": 5.14, "range_eV": [4.8, 5.42], "filled_percent": 0, "on_the_dopant_percent": 66}], "energies_looked_at_eV": [-1.2, 6.5]}, "TASK, a meta-GGA made for band gaps": {"k_mesh": "3×3×3, through Γ", "spin": "It was run without spin.", "outcome": "Each dopant gives 1 free electron to the host's conduction band, or 9.5×10²⁰ cm⁻³.", "undoped_gap_eV": 4.059, "gap_change_eV": 0.056, "conduction_edge": {"shift_eV": 0.015, "weight_kept_percent": 97, "on_the_dopant_percent": 0.5}, "valence_edge": {"shift_eV": -0.041, "weight_kept_percent": 96, "on_the_dopant_percent": 0.0}, "free_electrons": {"with_the_dopant": {"fermi_level_above_the_conduction_edge_eV": 0.944, "fermi_level_above_the_valence_edge_eV": 5.059, "absorption_edge's_rise_eV": 1.003, "optical_mass_in_electron_masses": 0.454, "unscreened_plasma_energy_eV": 1.7}, "undoped_in_a_uniform_background": {"gap_change_eV": -0.034, "fermi_level_above_the_conduction_edge_eV": 0.976, "absorption_edge's_rise_eV": 0.945, "optical_mass_in_electron_masses": 0.437, "unscreened_plasma_energy_eV": 1.73}, "undoped_with_rigid_bands": {"fermi_level_above_the_conduction_edge_eV": 0.971, "absorption_edge's_rise_eV": 0.974, "optical_mass_in_electron_masses": 0.438, "optical_mass_by_axis": {"along a": 0.456, "along b": 0.433, "normal to a and b": 0.427}, "unscreened_plasma_energy_eV": 1.73, "states_at_the_fermi_level_per_eV_cm3": 1.8e+21}}, "band_at_the_fermi_surface": {"slope_over_the_undoped_band's": 0.97, "with_only_the_seven_nearest_put_down_to_the_array": 0.96, "with_the_array's_own_slowing": 0.95, "weight_kept_percent": 95, "on_the_dopant_percent": 2.1, "mostly_in_its_shell": "d", "on_the_replaced_atom_when_undoped_percent": 1.3}, "scattering_potential_for_electrons_eV_ang3": 20.0, "dopant's_own_levels": [{"shell": "d", "lies": "in the conduction band", "mean_eV": 5.84, "range_eV": [5.61, 6.04], "filled_percent": 0, "on_the_dopant_percent": 69}], "energies_looked_at_eV": [-1.2, 7.6]}, "LAK, a meta-GGA made for gaps and bonding": {"k_mesh": "3×3×3, through Γ", "spin": "It was run without spin.", "outcome": "Each dopant gives 1 free electron to the host's conduction band, or 9.5×10²⁰ cm⁻³.", "undoped_gap_eV": 3.245, "gap_change_eV": 0.085, "conduction_edge": {"shift_eV": 0.045, "weight_kept_percent": 97, "on_the_dopant_percent": 0.6}, "valence_edge": {"shift_eV": -0.04, "weight_kept_percent": 96, "on_the_dopant_percent": 0.0}, "free_electrons": {"with_the_dopant": {"fermi_level_above_the_conduction_edge_eV": 0.992, "fermi_level_above_the_valence_edge_eV": 4.323, "absorption_edge's_rise_eV": 1.079, "optical_mass_in_electron_masses": 0.44, "unscreened_plasma_energy_eV": 1.73}, "undoped_in_a_uniform_background": {"gap_change_eV": -0.005, "fermi_level_above_the_conduction_edge_eV": 1.026, "absorption_edge's_rise_eV": 1.023, "optical_mass_in_electron_masses": 0.426, "unscreened_plasma_energy_eV": 1.75}, "undoped_with_rigid_bands": {"fermi_level_above_the_conduction_edge_eV": 1.024, "absorption_edge's_rise_eV": 1.026, "optical_mass_in_electron_masses": 0.427, "optical_mass_by_axis": {"along a": 0.436, "along b": 0.425, "normal to a and b": 0.419}, "unscreened_plasma_energy_eV": 1.75, "states_at_the_fermi_level_per_eV_cm3": 1.7e+21}}, "band_at_the_fermi_surface": {"slope_over_the_undoped_band's": 0.97, "with_only_the_seven_nearest_put_down_to_the_array": 0.96, "with_the_array's_own_slowing": 0.96, "weight_kept_percent": 96, "on_the_dopant_percent": 1.8, "mostly_in_its_shell": "d", "on_the_replaced_atom_when_undoped_percent": 1.3}, "scattering_potential_for_electrons_eV_ang3": 17.0, "dopant's_own_levels": [{"shell": "d", "lies": "in the conduction band", "mean_eV": 5.27, "range_eV": [4.97, 5.45], "filled_percent": 0, "on_the_dopant_percent": 69}], "energies_looked_at_eV": [-1.2, 6.8]}, "agreement": "The methods agree on the number of free carriers. At the undoped lattice the gap narrows in HSE06, and widens in r²SCAN, TASK and LAK. Against the rigid bands', the optical mass changes by no more than 8% in HSE06, r²SCAN, TASK and LAK."}, "run_times": ["PBEsol relaxation of a doped cell in VASP, 12 runs (60 atoms): 309 to 1,233 s each on 8 vCPUs (AMD EPYC, Intel Xeon).", "r²SCAN relaxation of a doped cell in VASP, 10 runs (60 to 100 atoms): 523 to 3,679 s each on 32 vCPUs (AMD EPYC, Intel Xeon).", "r²SCAN bands of the doped cell in VASP (100 atoms): 1,017 s on 32 vCPUs (AMD EPYC).", "r²SCAN bands of the undoped cell in VASP (100 atoms): 1,295 s on 32 vCPUs (AMD EPYC).", "r²SCAN bands of the undoped cell with carriers in a uniform background in VASP (100 atoms): 778 s on 32 vCPUs (Intel Xeon).", "TASK bands of the doped cell in VASP (100 atoms): 1,577 s on 32 vCPUs (AMD EPYC).", "TASK bands of the undoped cell in VASP (100 atoms): 990 s on 32 vCPUs (AMD EPYC).", "TASK bands of the undoped cell with carriers in a uniform background in VASP (100 atoms): 1,483 s on 32 vCPUs (AMD EPYC).", "LAK bands of the doped cell in VASP (100 atoms): 1,193 s on 32 vCPUs (AMD EPYC).", "LAK bands of the undoped cell in VASP (100 atoms): 1,536 s on 32 vCPUs (AMD EPYC).", "LAK bands of the undoped cell with carriers in a uniform background in VASP (100 atoms): 1,179 s on 32 vCPUs (AMD EPYC).", "HSE06 bands of the doped cell in VASP (100 atoms): 24,090 s on 32 vCPUs (AMD EPYC).", "HSE06 bands of the undoped cell in VASP (100 atoms): 15,201 s on 32 vCPUs (AMD EPYC).", "HSE06 bands of the undoped cell with carriers in a uniform background in VASP (100 atoms): 10,836 s on 32 vCPUs (AMD EPYC).", "r²SCAN stress of the doped cell in VASP (100 atoms): 1,491 s on 32 vCPUs (AMD EPYC).", "r²SCAN stress of the undoped cell in VASP (100 atoms): 1,698 s on 32 vCPUs (AMD EPYC)."]}